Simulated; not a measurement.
{"material": "AlN with Zn on 25% of the cation sites and Hf on 25% of the cation sites, stress-free", "series": ["AlN with 12 X on cation sites and 12 Hf on cation sites, in a cell of 48 formula units, stress-free: the element X changes", "AlN with 12 Zn on cation sites and 12 X on cation sites, in a cell of 48 formula units, stress-free: the element X changes", "AlN with n Zn on cation sites and n Hf on cation sites, in a cell of 48 formula units, stress-free: the number n changes"], "method": "Plane-wave PAW DFT in our DFT code, with static nuclei, in a neutral periodic cell of 48 formula units, Al24Zn12Hf12N48. Structures were searched with the learned potential PET-MAD, which also proposed the steps, and relaxed on r²SCAN+rVV10's forces at the k-point (¼, ¼, ¼). Values in r²SCAN, PBEsol and LDA are each relaxed again in that functional, on its own lattice, and HSE06's are single points on the r²SCAN+rVV10 structures. Energies, gaps and charges are taken on four k-points that include Γ, after a search for lower electronic states, which also tries spin in the main method, and in the others if the gap is narrow. A gap is between the last filled and the first empty level there, a defect's included. The smooth cutoff is centred at 570 eV, or 510 eV in HSE06. The cell's size and c/a are free, and it keeps its hexagonal shape. The cations are in one fixed quasi-random arrangement. Coordinations are Hoppe's effective ones, with their weighted bond lengths. The dopants' and vacancies' sites aren't searched again in the reversed state, so it can differ in energy. Uniform reversal is a climbing elastic band on which the columns of atoms along c are held in step. The atoms are otherwise free. A barrier is its top over the starting state. That top wasn't tested for a second unstable direction, so a lower way may lie beside it. The polarisation is half the charge that a reversal moves along c, by Berry phases. Those phases, and the images' and the reversed state's energies, are at (¼, ¼, ¼). The steepest slope is the field along c at which the band's own path would run downhill throughout. Nothing is relaxed in a field, so it only estimates the intrinsic coercive field. Real films switch by nuclei and moving walls, at lower fields. The free path holds no atoms, and its barrier depends on the cell's size. It was searched with PET-MAD, on which its way between the saddles rests. The other methods have only the saddle that is highest in the main one.", "known_errors": ["The checks against measurements give mean differences, for r²SCAN+rVV10 unless another method is named. Our marks were set beforehand. A value's is in brackets, and changes between compositions or stresses have to be within 50% of their size, with 80% going the right way.", "The polarisation, against the remanent one of AlScN, AlBN, AlYN, AlGdN, GaScN and ZnMgO films: 7% off on 15 values (mark 10%); the changes are 37% off; 6 of 6 go the right way. This met our marks.", "The steepest slope of a uniform reversal's energy against its polarisation, in stress-free cells, against alloy films' coercive fields: 4.0 times as large on 9 values (mark 50%). This missed our marks. In clamped AlScN it's 6 times. Films switch by nuclei and moving walls.", "That slope's relative changes, against those of coercive fields: the changes are 39% off; 12 of 14 go the right way. This met our marks.", "Barriers have no measured values. Other dopants weren't checked, nor the effects of vacancies.", "VASP's r²SCAN+rVV10 differs by 1% on 6 barriers (of 228 meV per formula unit on average).", "In undoped crystals, on 24 barriers (of 409 meV per formula unit on average), the differences from the RPA are 3% for r²SCAN+rVV10, 4% for r²SCAN, 8% for PBEsol, 4% for LDA and 2% for HSE06.", "The free path is searched twice, the second time harder, and the lower sound one is kept. ", "Our DFT code warns that the Berry phases' mesh is coarse, but 2×2×4 k-points changed 7 polarisations by 0.2% at most.", "Another quasi-random arrangement of the dopants changed 12 uniform barriers by 4% on average, and 19 meV per formula unit at most."], "starting_state": {"r²SCAN+rVV10": {"a_A": 3.277, "c_A": 5.056, "c_over_a": 1.543, "mean_u": 0.3924, "least_and_most_buckling_of_a_column_A": [0.32, 0.67], "volume_per_cation_site_A3": 23.51, "by_element": {"Al": {"coordination": 3.9, "bond_A": 1.9, "bader_charge_e": 2.5}, "Zn": {"coordination": 3.8, "bond_A": 2.037, "bader_charge_e": 1.09}, "Hf": {"coordination": 4.0, "bond_A": 2.052, "bader_charge_e": 2.33}, "N": {"coordination": 3.8, "bond_A": 1.961, "bader_charge_e": -2.1}}}, "gap_eV": {"r²SCAN+rVV10": 2.14, "HSE06": 2.93}}, "uniform_reversal": {"by the layered hexagonal structure": {"motion": "Each buckled layer flattens, and buckles the other way.", "barrier_meV_per_formula_unit": {"r²SCAN+rVV10": 115.6, "r²SCAN": 125.2, "PBEsol": 90.1, "LDA": 89.0, "HSE06": 113.5}, "polarisation_uC_per_cm2": {"r²SCAN+rVV10": 110.7, "r²SCAN": 111.3, "PBEsol": 109.4, "LDA": 110.2}, "steepest_slope_as_a_field_there_and_back_MV_per_cm": {"r²SCAN+rVV10": [14.0, 15.2], "r²SCAN": [14.7, 16.1], "PBEsol": [11.4, 12.5], "LDA": [11.7, 12.7]}, "reversed_state's_energy_meV_per_formula_unit": {"r²SCAN+rVV10": -7.0, "r²SCAN": -7.1, "PBEsol": -6.8, "LDA": -6.8}, "r²SCAN+rVV10": {"anions'_mean_travel_against_the_cations_A": 1.096, "effective_charge_of_an_anion_over_that_travel_e": -2.96, "images": {"charge_switched_uC_per_cm2": [0.0, 8.1, 18.8, 33.2, 52.5, 78.5, 109.0, 144.3, 170.7, 190.2, 203.8, 213.8, 221.5], "energy_meV_per_formula_unit": [0.0, 6.4, 25.6, 54.8, 86.0, 109.1, 115.7, 107.1, 83.1, 50.8, 21.1, 0.4, -7.0], "largest_force_left_eV_per_A": 0.05}}, "top": {"r²SCAN+rVV10": {"a_A": 3.446, "c_A": 4.389, "c_over_a": 1.274, "mean_u": 0.4991, "least_and_most_buckling_of_a_column_A": [-0.02, 0.01], "volume_per_cation_site_A3": 22.57, "by_element": {"Al": {"coordination": 4.3, "bond_A": 1.96, "bader_charge_e": 2.51}, "Zn": {"coordination": 4.2, "bond_A": 2.086, "bader_charge_e": 1.13}, "Hf": {"coordination": 4.6, "bond_A": 2.089, "bader_charge_e": 2.35}, "N": {"coordination": 4.3, "bond_A": 2.016, "bader_charge_e": -2.12}}}, "gap_eV": {"r²SCAN+rVV10": 1.33, "HSE06": 2.09}}}}, "lowest_free_path_found": {"search": "PET-MAD relaxed 10 paths, towards 1 reversed state. The one that was kept, by its r²SCAN+rVV10 top, began as the route by the layered hexagonal structure, taken by single columns. It has 16 high summits in PET-MAD, of which r²SCAN+rVV10 refined 1.", "barrier_meV_per_formula_unit": {"r²SCAN+rVV10": 65.0, "PBEsol": 60.4, "LDA": 63.7, "HSE06": 59.3}, "r²SCAN+rVV10": {"barrier_eV_per_cell": 3.12, "barrier_over_the_lowest_uniform_one": 0.56, "columns_at_the_top": {"under a fifth of the way": 7, "on their way": 2, "over four fifths of the way": 15}}, "top": {"r²SCAN+rVV10": {"a_A": 3.295, "c_A": 5.071, "c_over_a": 1.539, "mean_u": 0.5325, "least_and_most_buckling_of_a_column_A": [-0.65, 0.68], "volume_per_cation_site_A3": 23.84, "by_element": {"Al": {"coordination": 3.9, "bond_A": 1.897, "bader_charge_e": 2.5}, "Zn": {"coordination": 3.7, "bond_A": 2.033, "bader_charge_e": 1.09}, "Hf": {"coordination": 4.0, "bond_A": 2.052, "bader_charge_e": 2.34}, "N": {"coordination": 3.8, "bond_A": 1.959, "bader_charge_e": -2.11}}}, "gap_eV": {"r²SCAN+rVV10": 2.04, "HSE06": 2.76}}}, "changes": {"from": "AlN, stress-free", "the barrier to uniform reversal by the layered hexagonal structure, in meV per formula unit": {"r²SCAN+rVV10": -110.6, "r²SCAN": -109.6, "PBEsol": -104.4, "LDA": -105.1, "HSE06": -110.1, "methods_agree_on_the_sign": "yes"}, "the barrier on the lowest free path found, in meV per formula unit": {"r²SCAN+rVV10": -30.0, "PBEsol": -32.1, "LDA": -32.3, "HSE06": -32.7, "methods_agree_on_the_sign": "yes among these, but there is no value in r²SCAN"}, "the polarisation that reverses by the layered hexagonal structure, in μC/cm²": {"r²SCAN+rVV10": -24.3, "r²SCAN": -23.4, "PBEsol": -24.4, "LDA": -25.8, "methods_agree_on_the_sign": "yes"}}, "r²SCAN+rVV10_structure_at_the_top_by_the_layered_hexagonal_structure": {"cell_A": [[10.338, 0.0, 0.0], [0.0, 11.937, 0.0], [0.0, 0.0, 8.778]], "fractional_positions": {"Al": "0.9953 0.0109 0.9949; 0.1597 0.2441 0.9778; 0.9932 0.0073 0.4560; 0.1601 0.2480 0.4687; 0.0030 0.1686 0.7212; 0.1620 0.4051 0.7244; 0.9974 0.6651 0.2310; 0.9975 0.4964 0.4782; 0.9930 0.6585 0.7159; 0.3307 0.1716 0.2322; 0.5020 0.4109 0.2211; 0.5013 0.2498 0.4833; 0.4996 0.9266 0.2281; 0.5023 0.9345 0.7191; 0.8366 0.2441 0.9562; 0.6732 0.9978 0.4747; 0.8369 0.2434 0.4903; 0.6700 0.1670 0.7188; 0.8325 0.4115 0.7177; 0.6667 0.4934 0.9536; 0.8359 0.9148 0.2235; 0.6683 0.4934 0.4940; 0.8376 0.7498 0.4757; 0.6821 0.6607 0.7258", "Zn": "0.0031 0.1674 0.2259; 0.1677 0.4077 0.2207; 0.1719 0.9405 0.2262; 0.1676 0.9431 0.7219; 0.3290 0.0097 0.9713; 0.3314 0.0149 0.4756; 0.3243 0.1663 0.7134; 0.5012 0.4162 0.7269; 0.3323 0.4879 0.9666; 0.3214 0.6558 0.7251; 0.6710 0.9997 0.9738; 0.8371 0.7538 0.9721", "Hf": "0.0007 0.4959 0.9698; 0.1584 0.7658 0.9644; 0.1591 0.7606 0.4811; 0.4945 0.2501 0.9551; 0.5059 0.7580 0.9576; 0.3317 0.6589 0.2143; 0.3319 0.4839 0.4818; 0.5081 0.7532 0.4868; 0.6664 0.1593 0.2247; 0.8297 0.4103 0.2324; 0.6775 0.6633 0.2182; 0.8370 0.9188 0.7315", "N": "0.9848 0.0019 0.2268; 0.1675 0.2451 0.2257; 0.9951 0.1676 0.4887; 0.1495 0.4121 0.4857; 0.9928 0.0120 0.7221; 0.1563 0.2509 0.7193; 0.9950 0.1696 0.9570; 0.1627 0.4050 0.9578; 0.9949 0.5062 0.2266; 0.1572 0.7371 0.2222; 0.9918 0.6579 0.4730; 0.1483 0.9255 0.4695; 0.9924 0.4969 0.7204; 0.1503 0.7398 0.7212; 0.9966 0.6658 0.9727; 0.1512 0.9320 0.9772; 0.3505 0.0113 0.2337; 0.5001 0.2519 0.2234; 0.3337 0.1943 0.4589; 0.5158 0.4106 0.4603; 0.3442 0.9999 0.7122; 0.5127 0.2470 0.7163; 0.3219 0.1774 0.9866; 0.5104 0.4214 0.9859; 0.3412 0.4909 0.2295; 0.5074 0.7573 0.2217; 0.3348 0.6652 0.4674; 0.5159 0.9183 0.4759; 0.3240 0.4897 0.7179; 0.5262 0.7538 0.7218; 0.3338 0.6746 0.9777; 0.5022 0.9235 0.9697; 0.6697 0.9862 0.2403; 0.8335 0.2453 0.2245; 0.6714 0.1661 0.4743; 0.8327 0.4125 0.4799; 0.6653 0.0086 0.7066; 0.8299 0.2521 0.7201; 0.6763 0.1686 0.9680; 0.8247 0.4075 0.9690; 0.6599 0.4937 0.2248; 0.8452 0.7523 0.2416; 0.6775 0.6563 0.4732; 0.8346 0.9130 0.4726; 0.6787 0.5017 0.7215; 0.8373 0.7390 0.7061; 0.6739 0.6545 0.9704; 0.8408 0.9188 0.9802"}}, "notes_on_the_results": {"doubts": ["In r²SCAN no saddle was found near the free path's top, so it has no value there."]}, "run_times": ["one route's r²SCAN+rVV10 relaxations and elastic bands in our DFT code, with starts and steps from PET-MAD (96 atoms): 888 s on 8 vCPUs (AMD EPYC).", "a search for paths with PET-MAD, and its r²SCAN+rVV10 saddles in our DFT code, 2 runs (96 atoms): 3,226 to 5,726 s each on 16 vCPUs (AMD EPYC).", "r²SCAN+rVV10 single points in our DFT code, with a search for lower electronic states and Bader charges (96 atoms): 507 s on 16 vCPUs (AMD EPYC).", "the phases, bands and saddle relaxed again in r²SCAN, in our DFT code, with steps from PET-MAD (96 atoms): 859 s on 8 vCPUs (AMD EPYC).", "r²SCAN single points in our DFT code, with a search for lower electronic states (96 atoms): 227 s on 16 vCPUs (AMD EPYC).", "the phases, bands and saddle relaxed again in PBEsol, in our DFT code, with steps from PET-MAD (96 atoms): 801 s on 8 vCPUs (AMD EPYC).", "PBEsol single points in our DFT code, with a search for lower electronic states (96 atoms): 66 s on 16 vCPUs (AMD EPYC).", "the phases, bands and saddle relaxed again in LDA, in our DFT code, with steps from PET-MAD (96 atoms): 549 s on 8 vCPUs (AMD EPYC).", "LDA single points in our DFT code, with a search for lower electronic states (96 atoms): 74 s on 16 vCPUs (AMD EPYC).", "HSE06 single points in our DFT code, with a search for lower electronic states (96 atoms): 86 s on one H200.", "r²SCAN+rVV10 single points in our DFT code, with a search for lower electronic states and Berry phases (96 atoms): 350 s on 16 vCPUs (AMD EPYC).", "r²SCAN single points in our DFT code, with a search for lower electronic states and Berry phases (96 atoms): 301 s on 16 vCPUs (AMD EPYC).", "PBEsol single points in our DFT code, with a search for lower electronic states and Berry phases (96 atoms): 107 s on 16 vCPUs (AMD EPYC).", "LDA single points in our DFT code, with a search for lower electronic states and Berry phases (96 atoms): 92 s on 16 vCPUs (AMD EPYC)."]}